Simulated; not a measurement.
{"formula": "Ra(BF4)2", "space_group": "C2/m", "property": "spin–orbit splittings at the band edges", "method": {"name": "r²SCAN with spin–orbit coupling", "program": "dft", "known_error": "In our tests on 11 semiconductors with no atom heavier than tellurium, r²SCAN's split-off energies were typically 5% under the measured ones (in Carrier and Wei, arXiv:cond-mat/0403409), while its gaps are usually too narrow, and its spin splittings have had only one test against measurement (Sakano et al., arXiv:1205.3005)."}, "notes": ["The bands, and so the gap, were made self-consistent with spin–orbit coupling, with no atom moved.", "The crystal has an inversion, which with time reversal keeps every level twofold, so no band's spins are split.", "Coordinates of k are in the reciprocal axes of the conventional cell.", "The remaining notes are on the crystal's structure and ground state.", "Nearly all the compounds of Ra from which the hull is built are copies of like elements' compounds, so a missing competing phase is likelier than usual.", "The gap of a halide in r²SCAN is typically 25 to 35% too narrow, by our tests."], "values": {"r²SCAN_gap_without_the_coupling_eV": 9.03, "r²SCAN_gap_with_the_coupling_eV": 9.04, "valence_top_at": "near k = (0.13, 0, −0.4)", "conduction_bottom_at": "Γ", "valence_spin_splitting_meV": 0, "valence_spin_splitting_coefficient_α_eV_Å": 0, "conduction_spin_splitting_meV": 0, "conduction_spin_splitting_coefficient_α_eV_Å": 0}, "structure": {"cell": {"a": 12.761, "b": 5.112, "c": 4.805, "beta": 111.36}, "sites": [["Ra", "2a", 0, 0, 0], ["B", "4i", 0.3484, 0, 0.2822], ["F", "4i", 0.2321, 0, 0.1483], ["F", "4i", 0.3975, 0, 0.0603], ["F", "8j", 0.1144, 0.2748, 0.5436]], "relaxed_in": "r²SCAN", "starting_structure": "a guess, made by putting other elements into another crystal's structure, with its cell estimated from like compounds, by learned potentials and a fit to DFT's volumes"}, "ground_state": {"method": "r²SCAN", "program": "dft", "energy_above_hull_meV_per_atom": 0, "magnetic_order": "none"}, "notes_on_the_results": {"notes": ["Without the coupling, neither edge is a threefold level that lies clear of the other bands, so no split-off energy is given."]}, "run_times": {"this_property": ["r²SCAN+SOC single point with band energies (11 atoms, 60 k-points, with a search for the band edges over many further k-points): 51 s on 16 vCPUs (AMD EPYC)."]}}